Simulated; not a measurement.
{"formula": "Ti3Fe5P4", "space_group": "Pm", "property": "magnetic ground state among collinear orders", "method": {"name": "r²SCAN", "program": "dft", "known_error": "On metals of V to Ni other than oxides and halides in our tests, it told rightly whether a magnet has a net moment or is an antiferromagnet in 82 of 96, made strong magnets' net moments 14% too large on average, and gave moments to 13 of 22 that have no magnetic order. Its competing phases and elements may have used any of our builds. Put on one zero, their energies agreed within 0.13 meV per atom in nine of ten, but about one magnetic run in fifty ended in another state."}, "notes": ["The moments are spins alone, and a site's is that within a sphere whose radius is about 0.4 of its atom's shortest bond.", "A label such as Ti2 counts that element's sites, in the structure's order.", "r²SCAN puts the magnetic metals Cr, Fe and Co too low in energy beside many of their compounds, so one that has been made can seem unstable, most of all where that element is among its competing phases.", "Plain r²SCAN's moments in the antiferromagnetic metals that we tested were about right where the measured ones are large, but 1 to 2 μB too high where those are about 2 μB or less. Plain r²SCAN also gives moments, small or large, to many metals that have no magnetic order.", "In square sheets of Fe in tetrahedra, r²SCAN gives moments that are too large, and often a gap. Real crystals with such sheets are mostly metals, with smaller moments or, as in FeSe and LiFeAs, no magnetic order."], "caution": "Some of these results are doubtful; see the notes after them.", "values": {"magnetic_order": "antiferromagnetic", "kind_of_order_is_decided_in_this_method": true, "net_moment_μB_per_formula_unit": 0.0, "site_moments_μB": {"Ti2": [0.07, -0.07], "Ti3": [0.08, -0.08], "Fe1": [0.74, -0.74], "Fe2": [2.19, -2.19], "Fe3": [2.75, -2.75], "Fe4": [2.11, -2.11], "Fe5": [0.87, -0.87]}, "list_of_orders": [{"order": "spins opposed in none of the Fe2–Fe4 pairs at 2.55 Å, all of the Fe1–Fe5 pairs at 2.64 Å, none of the Fe3–Fe5 pairs at 2.72 Å, all of the Fe1–Fe3 pairs at 2.74 Å and none of the Fe2–Fe3 pairs at 2.76 Å", "energy_meV_per_magnetic_atom": -5.7}, {"order": "spins opposed in none of the Fe2–Fe4 pairs at 2.55 Å, none of the Fe1–Fe5 pairs at 2.64 Å, all of the Fe3–Fe5 pairs at 2.72 Å, all of the Fe1–Fe3 pairs at 2.74 Å and none of the Fe2–Fe3 pairs at 2.76 Å", "energy_meV_per_magnetic_atom": 0}, {"order": "the ground state's order (spins opposed in none of the Fe2–Fe4 pairs at 2.55 Å, all of the Fe1–Fe5 pairs at 2.64 Å, all of the Fe3–Fe5 pairs at 2.72 Å, none of the Fe1–Fe3 pairs at 2.74 Å and none of the Fe2–Fe3 pairs at 2.76 Å)", "energy_meV_per_magnetic_atom": 1.1}, {"order": "spins opposed in all of the Fe2–Fe4 pairs at 2.55 Å, all of the Fe1–Fe5 pairs at 2.64 Å, none of the Fe3–Fe5 pairs at 2.72 Å, all of the Fe1–Fe3 pairs at 2.74 Å and none of the Fe2–Fe3 pairs at 2.76 Å", "energy_meV_per_magnetic_atom": 51}]}, "structure": {"cell": {"a": 6, "b": 3.522, "c": 6.914, "beta": 91.83}, "sites": [["Ti", "1a", 0, 0, 0], ["Ti", "1a", 0.4959, 0, 0.8483], ["Ti", "1b", 0.5548, 0.5, 0.4867], ["Fe", "1a", 0.3829, 0, 0.2266], ["Fe", "1a", 0.8883, 0, 0.6058], ["Fe", "1b", 0.0582, 0.5, 0.3303], ["Fe", "1b", 0.1662, 0.5, 0.7283], ["Fe", "1b", 0.673, 0.5, 0.1131], ["P", "1a", 0.2595, 0, 0.5266], ["P", "1a", 0.7559, 0, 0.2911], ["P", "1b", 0.3026, 0.5, 0.0515], ["P", "1b", 0.788, 0.5, 0.8071]], "relaxed_in": "r²SCAN", "starting_structure": "a calculated one from the Materials Project"}, "ground_state": {"method": "r²SCAN", "program": "dft", "energy_above_hull_meV_per_atom": 27}, "notes_on_the_results": {"notes": ["By their coarse meshes of k-points, the list's energies can be several meV off.", "Spins are parallel out to 2.55 Å, and opposed in all of the Fe1–Fe5 pairs at 2.61 Å and in all of the Fe3–Fe5 pairs at 2.72 Å.", "This is the lowest state found from 44 collinear starts. The list's distances and energies, per Fe, are from rougher runs with fewer k-points, on the structure relaxed from parallel spins. With the two compared states relaxed and with the full k-points, this state lies 26 meV per Fe below parallel spins. The order that is lowest in the list ends 0.4 meV per Fe above this one. The list leaves out further states, from +8.6 up.", "This order ends lower than in the list, after a relaxation that shifts atoms by up to 0.04 Å."]}}